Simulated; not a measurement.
{"formula": "Hf2TaRu5B2", "space_group": "P4/mbm", "property": "relaxed structure and formation energy", "method": {"name": "r²SCAN", "program": "dft", "known_error": "On alloys and other crystals with few anions or none in our tests, it missed measured formation enthalpies by 0.05 eV per atom and volumes by 1.5% on average. Its competing phases and elements may have used any of our builds. Put on one zero, their energies agreed within 0.13 meV per atom in nine of ten, but about one magnetic run in fifty ended in another state."}, "notes": ["A learned potential took the relaxation's first steps, and DFT finished it. No distortion of lower symmetry was looked for, except any that an order of spins or orbitals brings, so the crystal may be unstable against one.", "The values with spin–orbit coupling rest on a further run, with no atom moved. All the others leave it out.", "The hull is built from a list of measured and predicted phases of these elements, in the same method. Most of those were relaxed by a learned potential and then loosely by DFT, which in a few left the potential's cell as it was.", "In our tests the cohesive energies of 22 transition metals missed by 0.4 eV per atom on average, and a compound carries its elements' errors in proportion.", "The states at the Fermi level are averaged over about 0.1 eV.", "A label such as Ru1 counts that element's sites, in the structure's order.", "Our list of phases has no other structure of this formula, so none was compared."], "structure": {"cell": {"a": 9.412, "c": 3.083}, "sites": [["Hf", "4g", 0.1759, 0.6759, 0], ["Ta", "2a", 0, 0, 0], ["Ru", "2c", 0, 0.5, 0.5], ["Ru", "8j", 0.0704, 0.2179, 0.5], ["B", "4g", 0.3789, 0.8789, 0]], "relaxed_in": "r²SCAN", "before_relaxation": {"source": "a calculated one from the Alexandria database", "space_group": "P4/mbm", "cell": {"a": 9.475, "c": 3.099}, "sites": [["Hf", "4g", 0.1757, 0.6757, 0], ["Ta", "2a", 0, 0, 0], ["Ru", "2c", 0, 0.5, 0.5], ["Ru", "8j", 0.0706, 0.218, 0.5], ["B", "4g", 0.3789, 0.8789, 0]]}}, "values": {"formation_energy_eV_per_atom": -0.749, "energy_above_hull_meV_per_atom": 0, "cohesive_energy_eV_per_atom": 7.2, "band_gap_eV": 0.0, "states_at_fermi_level_per_eV_per_atom": 0.3, "unenhanced_sommerfeld_coefficient_mJ_per_K2_per_mol_of_atoms": 0.7, "density_g_per_cm3": 12.95, "volume_Å3_per_atom": 13.66, "magnetic_order": "none", "formation_energy_with_spin_orbit_eV_per_atom": -0.752, "band_gap_with_spin_orbit_eV": 0.0, "states_at_fermi_level_with_spin_orbit_per_eV_per_atom": 0.29, "dimensions_of_bonding": 3, "is_polar": false, "nearest_neighbours_Å": {"Ru–B": 2.21, "Ta–Ru": 2.65, "Hf–B": 2.7}, "neighbours": {"Hf": "3 B (1 at 2.70 and 2 at 2.84 Å), 10 Ru (2 at 2.80, 4 at 2.87 and 4 at 2.96 Å), 2 Hf at 3.08 Å and 2 Ta at 3.47 Å", "Ta": "8 Ru at 2.65 Å, 2 Ta at 3.08 Å and 4 Hf at 3.47 Å", "Ru1": "4 B at 2.23 Å, 6 Ru (4 at 2.74 and 2 at 3.08 Å) and 4 Hf at 2.80 Å", "Ru2": "2 B at 2.21 Å (88° apart), 2 Ta at 2.65 Å, 6 Ru at 2.74 to 3.08 Å and 4 Hf (2 at 2.87 and 2 at 2.96 Å)", "B": "6 Ru (4 at 2.21 and 2 at 2.23 Å) and 3 Hf (1 at 2.70 and 2 at 2.84 Å)"}, "lowest_mixture_of_other_formulas": [{"formula": "Hf3Ru5B2", "space_group": "P4/mbm", "share_of_atoms": 0.667, "formation_energy_eV_per_atom": -0.73, "structure_is_by_analogy": true}, {"formula": "Ta3Ru5B2", "space_group": "P4/mbm", "share_of_atoms": 0.333, "formation_energy_eV_per_atom": -0.583, "structure_is_from": "the Materials Project"}], "energy_above_that_mixture_meV_per_atom": -68}, "notes_on_the_results": {"notes": ["The formation energy is relative to hcp Hf, bcc Ta, hcp Ru and α-rhombohedral B.", "The relaxed crystal is itself among the listed phases, one from Alexandria.", "No lower state came from starting with parallel spins.", "Its electrons could fill whole bands, but these overlap the next by at least 1.42 eV."]}, "run_times": {"relaxation_and_ground_state": ["The learned potential PET-MAD, first guess at the structure, which DFT may not use (20 atoms): 10 s on 4 vCPUs (Intel Xeon).", "r²SCAN single point, 4 runs (20 atoms): from 9 s (112 k-points, light settings) to 40 s (112 k-points, spin-polarised, light settings) on 4 vCPUs, summing to 85 s.", "r²SCAN single point (20 atoms, 112 k-points, spin-polarised, light settings): 9 s on 16 vCPUs (AMD EPYC).", "r²SCAN relaxation (20 atoms, 144 k-points, 5 steps): 11 s on 16 vCPUs (AMD EPYC).", "r²SCAN single point with band energies (20 atoms, 162 k-points, bands at 114 k-points): 55 s on 4 vCPUs (Intel Xeon).", "r²SCAN single point with density of states (20 atoms, 90 k-points, 720-point k-mesh for the density of states): 30 s on 4 vCPUs (AMD EPYC 9R45).", "r²SCAN+SOC single point with density of states (20 atoms, 90 k-points, 720-point k-mesh for the density of states): 53 s on 16 vCPUs (AMD EPYC).", "Together these used 31 vCPU-minutes."]}}